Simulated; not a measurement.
{"formula": "SbTeI", "space_group": "C2/m", "property": "spin–orbit splittings at the band edges", "method": {"name": "r²SCAN with spin–orbit coupling", "program": "dft", "known_error": "In our tests on 11 semiconductors with no atom heavier than tellurium, r²SCAN's split-off energies were typically 5% under the measured ones (in Carrier and Wei, arXiv:cond-mat/0403409), while its gaps are usually too narrow, and its spin splittings have had only one test against measurement (Sakano et al., arXiv:1205.3005)."}, "notes": ["The bands, and so the gap, were made self-consistent with spin–orbit coupling, with no atom moved.", "The crystal has an inversion, which with time reversal keeps every level twofold, so no band's spins are split.", "Coordinates of k are in the reciprocal axes of the conventional cell.", "The remaining notes are on the crystal's structure and ground state.", "With spin–orbit coupling a gap in r²SCAN+rVV10 is usually too narrow, so it needn't be nearer the real one than the gap without."], "caution": "The crystal's structure or ground state is in some doubt; see the notes after the results.", "values": {"r²SCAN_gap_without_the_coupling_eV": 0.94, "r²SCAN_gap_with_the_coupling_eV": 0.81, "valence_top_at": "near k = (0, 0.12, 0)", "conduction_bottom_at": "near k = (0.25, 0, 0.39)", "valence_spin_splitting_meV": 0, "valence_spin_splitting_coefficient_α_eV_Å": 0, "conduction_spin_splitting_meV": 0, "conduction_spin_splitting_coefficient_α_eV_Å": 0}, "measured": ["Measured on SbTeI (phase not stated): optical gap 1.28 eV (in the basal plane, E perpendicular to c).", "Measured on SbTeI (phase not stated): optical gap 1.25 eV (along c, E parallel to c)."], "structure": {"cell": {"a": 13.865, "b": 4.251, "c": 9.355, "beta": 129.02}, "sites": [["Sb", "4i", 0.1322, 0, 0.2554], ["Te", "4i", 0.1761, 0, 0.5955], ["I", "4i", 0.4193, 0, 0.1359]], "relaxed_in": "r²SCAN+rVV10", "starting_structure": "a measured one from the Crystallography Open Database"}, "ground_state": {"method": "r²SCAN+rVV10", "program": "dft", "energy_above_hull_meV_per_atom": 0, "magnetic_order": "none"}, "notes_on_the_results": {"notes": ["Without the coupling, neither edge is a threefold level that lies clear of the other bands, so no split-off energy is given.", "The remaining notes are on the crystal's structure and ground state.", "At its size, the gap in r²SCAN+rVV10 is typically 20 to 40% too narrow, by our tests, and can be under half the real one."]}, "run_times": {"this_property": ["r²SCAN single point, 2 runs (6 atoms): 8 s (48 k-points) and 13 s (200 k-points) on 4 vCPUs (AMD EPYC).", "r²SCAN single point with band energies, 4 runs (6 atoms, 48 k-points): from 8 s (bands at 11 k-points) to 30 s (bands at 35 k-points) on 4 vCPUs, summing to 64 s.", "r²SCAN+SOC single point with band energies (6 atoms, 48 k-points, with a search for the band edges over many further k-points): 10 s on 16 vCPUs (AMD EPYC).", "Together these used 8.3 vCPU-minutes."]}}